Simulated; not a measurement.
{"formula": "ZrTi4S8", "space_group": "R-3m", "property": "electric field gradients and quadrupole couplings", "method": {"name": "r²SCAN", "program": "dft", "known_error": "In our tests on 74 crystals, none a known magnet or with a U, 83 quadrupole couplings lay typically 10% from the measured ones, but small ones can be far off, and in four salts with nearly degenerate d orbitals Fe's Mössbauer splittings were mostly 1.6 to 3 times too large."}, "notes": ["The gradients are for atoms at rest. Vzz is the tensor's principal value of largest size. A coupling is the size of eQVzz/h, for the isotope's tabulated quadrupole moment Q (Stone, IAEA, INDC(NDS)-0833, 2021). A site's number counts its element's sites in the structure's order.", "The gradients are those of the magnetic state, whose order, uneven filling of the orbitals or slight distortion can give a site a gradient or an asymmetry that the structure's symmetry forbids. Where it makes a site's atoms differ, the largest is given. An NQR line leaves out the hyperfine field of that order, which would split it."], "caution": "Some of these results are doubtful; see the notes after them.", "values": {"sites": {"Zr": {"Vzz_1e21_V_per_m2": 1.53, "asymmetry": 0.0, "isotope": "91Zr", "quadrupole_coupling_size_MHz": 6.5, "highest_NQR_line_MHz": 1.95}, "Ti1": {"Vzz_1e21_V_per_m2": -2.31, "asymmetry": 0.0, "Vzz_axis": "along c", "isotope": "49Ti", "quadrupole_coupling_size_MHz": 13.8, "highest_NQR_line_MHz": 2.95}, "Ti2": {"Vzz_1e21_V_per_m2": -1.62, "asymmetry": 0.81, "Vzz_axis": "at 36° to its shortest bond (to S)", "isotope": "49Ti", "quadrupole_coupling_size_MHz": 9.65, "highest_NQR_line_MHz": 1.92}, "S1": {"Vzz_1e21_V_per_m2": -1.0, "asymmetry": 0.0, "isotope": "33S", "quadrupole_coupling_size_MHz": 1.68, "highest_NQR_line_MHz": 0.842}, "S2": {"Vzz_1e21_V_per_m2": -0.59, "asymmetry": 0.07, "isotope": "33S", "quadrupole_coupling_size_MHz": 0.998, "highest_NQR_line_MHz": 0.499}}}, "structure": {"cell": {"a": 6.912, "c": 17.806}, "sites": [["Zr", "3a", 0, 0, 0], ["Ti", "3b", 0, 0, 0.5], ["Ti", "9d", 0.5, 0, 0.5], ["S", "6c", 0, 0, 0.2436], ["S", "18h", 0.1634, 0.8366, 0.5813]], "relaxed_in": "r²SCAN", "starting_structure": "a calculated one from the Alexandria database"}, "ground_state": {"method": "r²SCAN", "program": "dft", "energy_above_hull_meV_per_atom": 21, "magnetic_order": "ferromagnetic", "kind_of_order_is_decided_in_this_method": false}, "notes_on_the_results": {"notes": ["At Zr, S1 and S2, a coarser mesh of k-points may change the gradient by up to a quarter, or by 0.04 × 10²¹ V/m² where it is small.", "Where the asymmetry is near 1, Vzz's sign and axis say little.", "The remaining notes are on the crystal's structure and ground state.", "The magnetic order is undecided, since the lowest states are too close to rank with confidence. DFT often gives a metal weak moments that the real one lacks, so this one's may not be real."]}, "run_times": {"this_property": ["r²SCAN single point with electric field gradients, 2 runs (13 atoms, spin-polarised): 23 s (7×7×7 k-mesh) and 40 s (9×9×9 k-mesh) on 16 vCPUs (AMD EPYC)."]}}